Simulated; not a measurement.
{"formula": "Li2Y5In9", "space_group": "P4/nmm", "property": "vacancy", "of": {"defect": "Li vacancy", "site": ["Li", "4f", 0.75, 0.25, 0.4001], "charge": 0}, "method": {"name": "r²SCAN supercell, relaxed in a fixed cell", "program": "dft", "known_error": "In 25 pure metals the vacancy's energy was 0.3 eV from the measured one on average and up to 1.1 eV off; no alloy or metallic compound was checked, and of magnetic compounds only two oxides, whose O vacancies were 0.3 and 0.9 eV too high."}, "notes": ["It is in a supercell of 64 atoms that repeats every 10.2 Å.", "Its cell was run without spin, so no moment was looked for.", "In the compound the chemical potential of Li is at most its element's, and wherever it is lower, the vacancy costs less by as much.", "An element's sites are numbered in the order in which the structure lists them."], "structure": {"origin_choice": 2, "cell": {"a": 10.171, "c": 15.172}, "sites": [["Li", "4f", 0.75, 0.25, 0.0911], ["Li", "4f", 0.75, 0.25, 0.4001], ["Y", "2c", 0.25, 0.25, 0.1986], ["Y", "2c", 0.25, 0.25, 0.6681], ["Y", "8j", 0.0318, 0.0318, 0.8732], ["Y", "8j", 0.0344, 0.0344, 0.3726], ["In", "2c", 0.25, 0.25, 0.4098], ["In", "2c", 0.25, 0.25, 0.8812], ["In", "8i", 0.25, -0.0017, 0.5252], ["In", "8i", 0.25, 0.0239, 0.0287], ["In", "8i", 0.25, 0.5426, 0.7306], ["In", "8i", 0.25, 0.5513, 0.2311]], "relaxed_in": "r²SCAN", "starting_structure": "a measured one from the Crystallography Open Database"}, "values": {"formation_energy_with_its_atom_put_in_its_element_eV": 0.77, "the_same_with_no_atom_moved_eV": 0.92, "element_as": "bcc Li (space group Im-3m)", "change_of_net_moment_muB": null}, "ground_state": {"method": "r²SCAN", "program": "dft", "energy_above_hull_meV_per_atom": 0, "magnetic_order": "none"}, "notes_on_the_results": {"notes": ["Of the sites that DFT relaxed, the cheapest is Li2.", "Relaxing moves the nearest atoms: 8 In by between 0.29 Å inwards and 0.02 Å outwards; 1 Li by 0.15 Å outwards.", "A learned potential (PET-OMat) gave DFT its first guesses, and found no other low minimum by pushing the atoms around this vacancy. From the undistorted crystal, DFT reached the same energy. Also relaxed: Li1, 0.12 eV higher (its largest move is Li's 0.93 Å)."]}, "run_times": {"this_property": ["The learned potential PET-OMat, relaxations of a supercell with a vacancy (63 atoms, 2 defect positions): 43 s on 16 vCPUs (Intel Xeon).", "r²SCAN relaxation in a fixed cell, 6 runs (18 k-points): from 72 s (63 atoms, 5 steps) to 2.4 min (63 atoms, 8 steps) on 16 vCPUs (AMD EPYC), summing to 9.2 min.", "r²SCAN single point, 6 runs: from 17 s (64 atoms, 18 k-points) to 2.0 min (63 atoms, 96 k-points) on 16 vCPUs, summing to 7.2 min.", "Together these used 4.6 vCPU-hours.", "Its runs, timed or not, include those on the perfect crystal, but not any shared ones behind its element's energy."]}}